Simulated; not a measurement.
{"material": "amorphous Si₇₃Zr₂₀Ca₇ oxynitride with 42% N", "nominal_atomic_percent": {"Ca": 2.7, "N": 25.82, "O": 35.65, "Si": 28.13, "Zr": 7.71}, "how_its_cells_were_made": "The learned potential PET-MAD-S 1.6 cooled 6 melts of about 101 atoms (starting temperature 3600 to 4200 K) at 78 to 93 K/ps, with its pressure corrected to DFT's, to 45% of their starting temperature, and then to 300 K in a few ps. VASP, in r²SCAN+rVV10 without spin, then relaxed each glass's atoms and volume at 0 K. Springs kept the hot anions from pairing. So fast a quench leaves more disorder than a real glass has, and the composition may really crystallise or unmix.", "cell": "Number 3 of 6. One cell's values scatter about the glass's.", "atoms_in_the_cell": {"Ca": 2, "N": 26, "O": 35, "Si": 28, "Zr": 8}, "structure": {"method": "A learned potential's quench, last relaxed in r²SCAN+rVV10 by our DFT code.", "cubic_cell_side_angstrom": 10.768, "positions_angstrom": {"Ca": [[10.44, 0.61, 9.8], [2.26, 8.65, 4.42]], "N": [[7.78, 1.46, 1.15], [8.9, 7.44, 5.42], [7.35, 9.67, 4.59], [3.34, 9.47, 0.32], [5.05, 5.23, 5.63], [3.29, 7.45, 2.53], [2.38, 3.76, 1.83], [2.16, 6.65, 0.41], [10.22, 0.8, 2.56], [4.81, 1.05, 5.58], [4.43, 9.57, 4.44], [9.84, 9.02, 3.17], [6.67, 2.89, 9.6], [9.87, 4.77, 5.3], [0.44, 9.89, 0.49], [7.27, 4.48, 4.05], [9.05, 6.21, 2.95], [2.32, 1.26, 1.02], [3.63, 7.55, 6.49], [7.95, 7.29, 9.86], [5.58, 0.3, 2.84], [5.05, 9.2, 8.81], [0.7, 6.75, 4.0], [9.02, 4.63, 10.3], [5.38, 0.85, 10.25], [10.45, 2.46, 0.46]], "O": [[6.14, 7.84, 6.17], [1.38, 4.17, 4.03], [0.02, 5.2, 1.25], [3.13, 0.44, 9.03], [9.8, 8.7, 8.23], [8.94, 0.98, 6.77], [6.06, 8.09, 2.79], [1.3, 1.81, 7.54], [4.56, 2.51, 7.92], [1.59, 5.51, 6.33], [6.64, 3.06, 6.34], [2.94, 1.31, 3.75], [2.1, 6.65, 8.59], [10.58, 6.96, 10.02], [9.39, 3.4, 2.74], [7.11, 5.14, 1.35], [10.43, 9.93, 5.8], [7.73, 9.41, 7.21], [5.87, 2.94, 2.41], [0.96, 4.56, 9.75], [10.73, 1.85, 4.79], [1.05, 8.01, 6.62], [3.9, 3.21, 10.31], [5.5, 6.25, 8.17], [5.04, 5.48, 2.73], [8.1, 0.47, 9.31], [7.82, 1.49, 3.77], [1.65, 9.97, 2.61], [6.31, 0.69, 7.47], [0.88, 10.21, 8.19], [9.53, 6.16, 7.81], [9.26, 3.3, 7.96], [7.59, 5.28, 6.63], [4.88, 7.25, 0.61], [2.79, 10.35, 6.56]], "Si": [[1.27, 6.17, 9.87], [3.24, 7.84, 0.84], [0.75, 5.33, 4.95], [4.91, 7.03, 2.36], [10.76, 9.97, 2.12], [4.29, 10.31, 9.84], [2.12, 0.42, 7.76], [6.73, 1.53, 2.57], [5.53, 1.95, 6.71], [2.01, 10.38, 0.98], [5.96, 9.53, 3.62], [6.33, 4.49, 2.61], [2.92, 2.73, 0.7], [6.5, 4.51, 5.58], [9.03, 5.97, 6.26], [8.93, 4.66, 3.69], [7.83, 0.2, 7.67], [9.84, 7.45, 3.82], [0.12, 9.21, 7.13], [10.54, 4.07, 0.03], [2.19, 6.89, 7.01], [5.02, 6.58, 6.56], [7.6, 8.53, 5.79], [7.06, 1.38, 10.35], [9.39, 7.34, 8.97], [5.04, 2.4, 9.47], [9.38, 2.05, 1.7], [4.32, 0.54, 4.08]], "Zr": [[1.36, 2.2, 3.05], [8.78, 6.14, 0.86], [9.23, 0.15, 4.39], [4.73, 9.75, 6.54], [10.42, 2.48, 6.59], [1.81, 5.68, 2.28], [5.9, 7.55, 9.56], [7.86, 4.36, 8.73]]}}, "density": {"method": "The volume that VASP's r²SCAN+rVV10 gave after the learned potential's quench.", "known_error": "It was 4% from the measured density (root mean square) in 45 oxide glasses and dense films.", "g_per_cm3": 3.35}, "thermal_conductivity": {"method": "Calculated by the harmonic theory of Allen and Feldman, in r²SCAN+rVV10 without spin, by our plane-wave PAW DFT code. That relaxed the cell's atoms again at its volume, to 0.003 eV/Å, and found its force constants by perturbation theory, at 500 eV and Γ. They were interpolated to 4×4×4 wavevectors, with the long-ranged forces of the Born charges. A mode's diffusivity sums its couplings to the others by the heat flux, and we gave that sum's delta function a Gaussian's standard deviation of 1.5 meV, which is four spacings of the lower half of the modes. The modes have Bose–Einstein statistics, and the structure is frozen at every temperature. Anharmonicity, the long free paths of sound waves, any electrons' heat and a film's interfaces are left out.", "known_error": "It usually reads low, and it failed its check on films. For about 55 bulk oxide glasses at room temperature, it gave a median 0.8 of the measured value, and 0.65 to 1.1 for eight in ten. About a quarter of those were measured as diffusivities, which we multiplied by our own heat capacities. For 19 oxide and nitride films the median was 0.8 too, but that range was 0.5 to 1.6, and it predicted the changes between one laboratory's films no better than assuming none. In–Zn and In–Ga–Zn oxides read 0.45 to 0.75, and no oxide of Hf or Zr could be checked. Other temperatures are nearly unchecked, and the cold values can be much lower still, as Si₃N₄'s was at 100 K.", "at_300_k_w_per_m_k": 0.951, "along_x_y_and_z_at_300_k_w_per_m_k": [0.977, 0.913, 0.962], "by_temperature_w_per_m_k": {"100 K": 0.422, "150 K": 0.62, "200 K": 0.764, "250 K": 0.871, "300 K": 0.951, "400 K": 1.06, "500 K": 1.13, "600 K": 1.17}}, "dielectric_response": {"method": "Perturbation theory in r²SCAN+rVV10 by our DFT code, on a shifted 2×2×2 mesh, with the ions' part from the harmonic modes at Γ. One soft mode can dominate that part in a cell.", "known_error": "These weren't themselves checked against measurements. In 356 oxide cells both constants were a median 2% above those of a method in VASP, whose static constant erred by about 25% against measured oxides. That one was 1.6 to 1.8 times too high for five of nine films with much La or Zr, and only 0.4 to 0.6 of the four highest measured constants, those of Nb₂O₅, SrTa₂O₆, LaLuO₃ and a bismuth borate.", "electronic_dielectric_constant": 3.66, "static_dielectric_constant": 10.3, "mean_born_charges_e": {"Ca": 2.45, "N": -2.39, "O": -2.04, "Si": 3.28, "Zr": 4.64}}, "run_times": ["r²SCAN+rVV10 relaxation, perturbation theory with a field and Allen–Feldman sums in our DFT code (99 atoms): 350 s on 16 vCPUs (AMD EPYC)."]}